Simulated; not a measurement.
{"formula": "InPS4", "space_group": "I-4", "property": "spin–orbit splittings at the band edges", "method": {"name": "r²SCAN with spin–orbit coupling", "program": "dft", "known_error": "In our tests on 11 semiconductors with no atom heavier than tellurium, r²SCAN's split-off energies were typically 5% under the measured ones (in Carrier and Wei, arXiv:cond-mat/0403409), while its gaps are usually too narrow, and its spin splittings have had only one test against measurement (Sakano et al., arXiv:1205.3005)."}, "notes": ["The bands, and so the gap, were made self-consistent with spin–orbit coupling, with no atom moved.", "Coordinates of k are in the reciprocal axes of the conventional cell.", "The remaining notes are on the crystal's structure and ground state.", "The gap in r²SCAN is typically 20 to 30% too narrow, by our tests."], "caution": "The crystal's structure or ground state is in some doubt; see the notes after the results.", "values": {"r²SCAN_gap_without_the_coupling_eV": 2.86, "r²SCAN_gap_with_the_coupling_eV": 2.87, "valence_top_at": "zone-boundary point k = (0.5, 0.5, 0)", "conduction_bottom_at": "Γ", "valence_spin_splitting_meV": 0, "valence_spin_splitting_coefficient_α_eV_Å": "under 0.05", "conduction_spin_splitting_meV": 0, "conduction_spin_splitting_coefficient_α_eV_Å": "under 0.05"}, "measured": ["Measured: band gap 3.44 eV."], "structure": {"cell": {"a": 5.752, "c": 9.052}, "sites": [["In", "2a", 0, 0, 0], ["P", "2c", 0, 0.5, 0.25], ["S", "8g", 0.1952, 0.2685, 0.3693]], "relaxed_in": "r²SCAN", "starting_structure": "a measured one from the Crystallography Open Database"}, "ground_state": {"method": "r²SCAN", "program": "dft", "energy_above_hull_meV_per_atom": 0, "magnetic_order": "none"}, "notes_on_the_results": {"notes": ["Without the coupling, neither edge is a threefold level that lies clear of the other bands, so no split-off energy is given.", "Spins at the valence edge: the band's two branches lie within 1 meV of each other. Near the zone-boundary point k = (0.5, 0.5, 0) they have no splitting that is linear in k, or one with a coefficient under 0.05 eV Å.", "Spins at the conduction edge: the band's two branches lie within 1 meV of each other. Near Γ they have no splitting that is linear in k, or one with a coefficient under 0.05 eV Å.", "The remaining notes are on the crystal's structure and ground state.", "Learned potentials relaxed some other structures of this formula and put them higher, and DFT didn't calculate them, so one may still be lower."]}, "run_times": {"this_property": ["r²SCAN+SOC single point with band energies (6 atoms, 4×4×4 k-mesh, with a search for the band edges): 33 s on 16 vCPUs (AMD EPYC)."]}}